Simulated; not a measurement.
{"what": "Modifying a surface, as before an etch: added S, on bare Mo(110)", "coverage": "1 S atom in the cell, which is 1.2 per nm², or 1/12 for each (1×1) cell of the unreconstructed face", "series": "The coverage changes, through 1, 3, 4, 6, 9 and 12 in the cell.", "method": "Plane-wave PAW DFT in our DFT code, with a smooth cutoff centred on 570 eV, a shifted 4×4 mesh, a dipole correction, and Gaussian smearing of 0.2 eV, extrapolated to zero. Slabs and gases were relaxed in r²SCAN+rVV10. RPBE and rev-vdW-DF2 are single points on the r²SCAN+rVV10 structures and lattice, and of those only rev-vdW-DF2 has dispersion. The cell keeps the untreated lattice, so a modified layer can be strained. Energies have no zero-point, thermal or spin–orbit terms, and none is a barrier. Each slab's energy had a search for lower electronic states, spin-polarised ones included. Each gas is the lowest of a few shapes, in each functional's own lowest spin, which needn't be the measured ground state.", "starting_surface": "Mo₆₀, over 83.9 Å². The slab was cut from the bulk crystal, with 5 atomic layers. The lowest 2 are held at the bulk's places.", "search": "Basin hopping with short anneals, on the learned potentials PET-MAD-XS and PET-MAD-S (1.6), which have no spin, tried 6,102 structures, with the added atoms on the surface, in its bonds and beneath it. The surface's own atoms could move, but none was added or lost. A structure didn't count if a molecule had come off, if two like added atoms had bonded, if one lay among the held atoms, or if it stood over 6 Å above the starting top. DFT calculated 1 of them and relaxed 1, with PET-MAD-S choosing the optimiser's steps. DFT ranked them without spin, apart from the few that had a search for lower states. The lowest in this cell needn't be the real surface's form, nor one that it can reach.", "known_errors": "This kind's check against measurements passed for structures, and missed for energies and levels. In r²SCAN+rVV10, 25 bond lengths of adatoms on metals, Si and Ge were off by a mean 1.3% (0.03 Å), and the commonest site was right in all 30 layers, though for I on Ni(100) the lowest structure was a rebuilt one, and not the measured overlayer. It overbound H, O, Cl and I on metals by a mean 12% of the bond to the free atom (0.41 eV in 14 cases, against a mark of 8%), and by 28% in the four with a halogen. On those 14, rev-vdW-DF2 erred by 12% and RPBE by 5%. They take the lowest calculated coverage, which can be below the measured one. In r²SCAN+rVV10, eight changes of a work function, ionisation energy or electron affinity were off by a mean 38% (0.51 eV, against a mark of 25%), and 11 of 12 measured signs were right. The largest error was 87% (2.6 eV), for O on diamond, where the search found a rebuilt layer that the real surface needn't have. Against nine measured enthalpies of reactions among main-group gases, the bare electronic energies were off by a mean 2% (0.16 eV) in r²SCAN+rVV10, 8% in RPBE, 5% in rev-vdW-DF2 and 2% in HSE06. Against four of tungsten's fluorides, which also lack spin–orbit coupling, r²SCAN+rVV10 overbound by a mean 7% (0.9 eV). Removal energies haven't been checked against measurements, and aren't etch rates. They can jump by several eV between coverages, with how well the hole heals. Of about 1,600 whose remaining atoms another calculation also reached, a fifth were over 10% lower with the rest in its lowest known form. RPBE's removal energies can be far below the others'. In one test each on Si, TiN and HfO₂, relaxing the slabs in RPBE at its own volume raised them by 1, 5 and 19% (up to 0.65 eV), which closed under a fifth of that difference. A second search, twice as hard and from another seed, ended over 0.05 eV a cell above or below the first in 3 of 78 plain overlayers, and in 33 of 76 rebuilt layers. Those 33 differed by a median 3% of the mean reaction energy (0.04 eV), and four by over 10%. On the same structures and one k-point, VASP differed from our DFT code by a mean 0.7% in both 173 reaction energies (0.01 eV) and 100 removal energies (0.03 eV). We relaxed two coverages of F on this face again in r²SCAN+rVV10, on a slab with two more free layers. That moved their mean energies from F₂ by under 1%, and their changes of the work function by at most 0.07 eV (3%).", "lowest_structure_in_r²SCAN+rVV10": "The added atoms lie on the surface, and break none of its back bonds.", "reaction_energies_eV (negative is downhill)": [{"reaction": "1/2 S₂(g) → S(surface)", "mean_from_the_starting_surface": {"r²SCAN+rVV10": -3.98, "RPBE": -3.28, "rev-vdW-DF2": -3.75}, "methods_on_its_sign": "they agree"}, {"reaction": "S(g) → S(surface)", "mean_from_the_starting_surface": {"r²SCAN+rVV10": -6.41, "RPBE": -5.62, "rev-vdW-DF2": -6.22}, "methods_on_its_sign": "they agree"}, {"reaction": "H₂S(g) → S(surface) + H₂(g)", "mean_from_the_starting_surface": {"r²SCAN+rVV10": -3.16, "RPBE": -2.52, "rev-vdW-DF2": -2.99}, "methods_on_its_sign": "they agree"}], "taking_off_an_atom": {"about": "The energy to take one atom of the surface into the gas, alone or with ligands from within 5 Å. PET-MAD-S ranked up to 12 unlike atoms that have enough within that reach, mostly with only their own and the nearest others, and DFT relaxed what the easiest of those left behind. That had no further search, so each value is an upper bound on its reaction's energy in this cell. A lone atom was taken from a modified site. Bonds and moves are net changes, since a like atom can drop into the hole. Only these products were tried.", "from_this_surface": [{"leaves_as": "Mo(g)", "its_unpaired_electrons_in_r²SCAN+rVV10": 6, "energy_eV": {"r²SCAN+rVV10": 7.37, "RPBE": 6.78, "rev-vdW-DF2": 8.0}, "methods_on_the_sign": "they agree", "bonds_cut": {"Mo–Mo": 6, "Mo–S": 1}, "atoms_tried": 2, "largest_move_of_the_rest_Å": 0.51}], "from_the_starting_surface": [{"leaves_as": "Mo(g)", "its_unpaired_electrons_in_r²SCAN+rVV10": 6, "energy_eV": {"r²SCAN+rVV10": 7.62, "RPBE": 7.07, "rev-vdW-DF2": 8.24}, "methods_on_the_sign": "they agree", "bonds_cut": {"Mo–Mo": 6}, "atoms_tried": 1, "largest_move_of_the_rest_Å": 0.08}]}, "the_modified_layer": {"about": "All in r²SCAN+rVV10, as means over each group. For the surface's own atoms, two numbers are the values before and after the modification. Bonds are judged by distance. A back bond joins two of the starting surface's atoms, other than H and terminal groups, and counts as broken once it's 25% longer or another atom has gone into it. ICOHP (more negative for a stronger covalent bond, and not a bond energy) and the bond order ICOBI come from our DFT code's own, still provisional projection, and compare only between bonds of the same elements. Bader's charges are left out where their basins are in doubt. Löwdin's depend on the projection, and show only trends.", "added_atoms": [{"atoms": "1 S, bonded to 4 Mo", "height_over_those_Å": 1.68, "Bader_charge_e": -0.9, "Löwdin_charge_e": -0.35, "S–Mo": {"length_Å": 2.566, "range_Å": [2.38, 2.76], "ICOHP_eV": -2.54, "ICOBI": 0.43}}], "lowest_and_highest_added_atom_over_the_starting_top_Å": [1.74, 1.74], "mean_distance_to_the_nearest_like_added_atom_Å": {"S": 8.89}, "the_surface's_atoms": [{"atoms": "4 Mo, bonded to 1 S of the added atoms", "rise_Å": 0.05, "Bader_charge_e": [-0.07, 0.15], "change_of_Löwdin_charge_e": 0.09, "back_bonds_an_atom": {"before": 6.0, "kept": 6.0}, "kept_back_bonds": {"to": "Mo", "length_Å": [2.695, 2.716], "ICOHP_eV": [-2.27, -2.09], "ICOBI": [0.627, 0.568]}}], "broken_back_bonds_in_the_cell": 0}, "levels_eV": {"work_function_before_and_after": {"r²SCAN+rVV10": [4.66, 4.75], "RPBE": [4.38, 4.49], "rev-vdW-DF2": [4.78, 4.86]}, "its_change": {"r²SCAN+rVV10": 0.09, "RPBE": 0.11, "rev-vdW-DF2": 0.08}}, "other_structures": {"others_that_r²SCAN+rVV10_relaxed_to_within_0.01_to_0.2_eV_a_cell": 0}, "structure": {"about": "Relaxed in r²SCAN+rVV10, in Cartesian Å, and without its 36 deepest atoms.", "cell": [[10.428, 0.0, 0.0], [-3.792, 8.044, 0.0], [0.0, 0.0, 28.0]], "added": ["S 8.06 1.33 12.54"], "others": ["Mo 5.20 7.39 10.89", "Mo 7.12 3.33 10.89", "Mo -0.88 2.04 10.82", "Mo 6.56 0.64 10.82", "Mo 7.57 6.03 10.81", "Mo 4.75 4.70 10.81", "Mo 4.26 2.01 10.80", "Mo -0.47 4.69 10.80", "Mo 1.42 0.67 10.80", "Mo 2.37 6.03 10.80", "Mo 0.00 7.37 10.77", "Mo 1.89 3.35 10.77", "Mo 6.16 5.36 8.71", "Mo 3.79 6.71 8.71", "Mo 8.53 4.01 8.70", "Mo 10.42 0.01 8.70", "Mo 5.69 2.67 8.70", "Mo 8.06 1.34 8.68", "Mo -1.44 6.70 8.68", "Mo 3.33 4.03 8.68", "Mo 2.84 1.34 8.67", "Mo 0.95 5.36 8.67", "Mo 0.50 2.70 8.63", "Mo 1.39 8.03 8.63"]}, "run_times": ["r²SCAN+rVV10 relaxation of the starting surface in our DFT code, with other functionals' single points (60 atoms): 2,404 s on 16 vCPUs (AMD EPYC).", "r²SCAN+rVV10 relaxations of a gas in our DFT code, with other functionals' single points, 5 runs (1 to 3 atoms): 29 to 924 s each on 8 vCPUs (AMD EPYC).", "relaxations with the treatment undone, on the learned potential PET-MAD-S (1.6): 30 s on 32 vCPUs (Intel Xeon).", "r²SCAN+rVV10 relaxations of the surfaces that products leave behind, in our DFT code, with other functionals' single points, 2 runs (59 to 60 atoms): 1,165 to 1,392 s each on 32 vCPUs (AMD EPYC, Intel Xeon).", "basin hopping on the learned potentials PET-MAD-XS and PET-MAD-S (1.6), 2 runs (61 atoms): 544 to 583 s each on 16 vCPUs (AMD EPYC).", "r²SCAN+rVV10 relaxations of a coverage's candidates in our DFT code, with other functionals' single points (61 atoms): 1,217 s on 32 vCPUs (Intel Xeon)."]}